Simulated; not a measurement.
{"formula": "Ti8VBi2", "space_group": "C2/m", "property": "altermagnetism and spin splitting", "method": {"name": "r²SCAN", "program": "dft", "known_error": "Its classing of a given order agreed with a second analysis for all 137 antiferromagnets in our tests, so it is as sure as the calculated order and structure."}, "notes": ["The values leave out spin–orbit coupling.", "The remaining notes are on the crystal's structure and ground state.", "r²SCAN can give a metal moments that are too large, or that the real one lacks, and can choose the wrong order."], "structure": {"cell": {"a": 14.406, "b": 4.81, "c": 6.292, "beta": 112.11}, "sites": [["Ti", "4i", 0.1021, 0, 0.4075], ["Ti", "4i", 0.1374, 0, 0.8763], ["Ti", "4i", 0.3375, 0, 0.8365], ["Ti", "4i", 0.4957, 0, 0.2514], ["V", "2a", 0, 0, 0], ["Bi", "4i", 0.3061, 0, 0.3244]], "relaxed_in": "r²SCAN", "starting_structure": "a calculated one from the Alexandria database"}, "values": {"is_altermagnet": false, "largest_spin_moment_within_a_sphere_μB": 0.88}, "ground_state": {"method": "r²SCAN", "program": "dft", "energy_above_hull_meV_per_atom": 78, "magnetic_order": "antiferromagnetic"}, "notes_on_the_results": {"notes": ["In the calculated order, spins are opposed in all of the Ti1–V pairs at 2.43 Å and in none of the Ti1–Ti3 pairs at 3.15 Å. An element's sites are numbered as they come in the structure. The real crystal's pattern can be another.", "It isn't an altermagnet, since a translation takes one spin's atoms to the other's, which makes the two spins' bands the same at every k-point. None of the orders that were searched is one."]}}